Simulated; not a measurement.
{"material": "amorphous Nd₀.₇P₀.₃O₁.₈ on GaN", "family": "amorphous insulators on GaN and silicon carbide", "design": {"channel": "GaN", "host": "Nd", "guest": "P", "share": 0.3, "nitrogen": 0}, "what": "one periodic stack of amorphous Nd₀.₇P₀.₃O₁.₈ and GaN(0001), with two interfaces", "formula": "Ga120Nd25H18N120O74P11", "method": "Quenched from the melt with the learned potential PET-MAD, and partly relaxed in r²SCAN (our DFT code) with the channel's inner planes held. The barriers use this stack's line-up, HSE06 edges for the channel, and dielectric-dependent PBE0 edges for the vibrating glass. The channel is two mirrored halves, whose backs are capped with hydrogen and face each other across a gap.", "check_against_measurements": {"summary": "Barriers for holes were compared with 18 photoemission values from three groups, mostly of simple oxides on GaN. A change of insulator within one group's values was 0.63 eV off, against 1.03 eV for predicting no change, but among the metal oxides alone it was hardly better than predicting no change. Barriers for electrons failed the same check (1.6 eV off, no better than no change), and oxynitrides, the interface's own dipole and the other properties are unchecked.", "properties": {"barrier for holes": {"bar": "missed, with an error in a change of 0.63 eV, where 0.5 was allowed and predicting no change gives 1.03", "least_change_taken_as_resolved": "0.65 eV"}}, "failed": {"barrier for electrons": "an error in a change of 1.63 eV, against a bar of 0.50 and 1.60 for predicting no change"}}, "known_limit": "Against 12 measured cases on GaN and SiC, ten of this method's conduction edges were within about 0.8 eV, as often high as low. MgO's was about 3 eV too low, and that of an oxide of Al and Ti 1.5 eV too high. So a change in the barrier for electrons between insulators was no better than predicting none. Where our DFT code holds a lanthanide's 4f shell in the core, it uses pslibrary's PAW files with an added f projector. That projector was set by agreement with VASP, so a repeat in VASP isn't wholly independent.", "caveats": ["The learned potential treated Nd as La. DFT has Nd with its 4f shell in the core, so the edges leave out any 4f levels.", "By our own rule, a cell is partly crystallised if its cations' strongest Bragg peak is over half a perfect crystal's. Glassy ones have 0.15 to 0.4 of it, and some lie between.", "The hybrid's gaps of these glasses can miss those of real films by about 2 eV either way. Silica's is 9.9 eV against a measured 8.9 (Afanas'ev and Stesmans, 2000), and MgO's barriers on GaN are 2.3 eV for holes and 0.1 for electrons, against a measured 1.2 and 2.8 (Supardan and colleagues, 2019)."], "quench_ps": 13.8, "partly_crystallised": false, "strongest_bragg_peak_of_the_cations": 0.307, "barriers_ev": {"electrons": 2.734, "holes": 0.472}, "r2scan_gap_at_one_k_point_ev": 1.501, "largest_force_left_ev_angstrom": 0.242, "structure_from_learned_potential": {"lattice_angstrom": [[9.567, 5.524, 0.0], [-9.567, 5.524, 0.0], [0.0, 0.0, 46.62]], "sites_fractional": [["Ga", 0.9931, 0.4875, 0.602], ["Ga", 0.1694, 0.8297, 0.6048], ["Ga", 0.9962, 0.0028, 0.6027], ["Ga", 0.1611, 0.3267, 0.6022], ["Ga", 0.3298, 0.6617, 0.5945], ["Ga", 0.3299, 0.1648, 0.6063], ["Ga", 0.5067, 0.4984, 0.6036], ["Ga", 0.663, 0.8285, 0.6031], ["Ga", 0.4976, 0.9971, 0.5896], ["Ga", 0.6616, 0.3297, 0.6019], ["Ga", 0.844, 0.67, 0.6037], ["Ga", 0.818, 0.1549, 0.6027], ["N", 0.1618, 0.6609, 0.5883], ["N", 0.3303, 0.9983, 0.5885], ["N", 0.1677, 0.1645, 0.5885], ["N", 0.3354, 0.497, 0.5891], ["N", 0.4978, 0.8285, 0.5863], ["N", 0.4943, 0.3281, 0.5887], ["N", 0.6716, 0.6669, 0.5896], ["N", 0.8246, 0.9931, 0.5883], ["N", 0.6629, 0.1664, 0.5857], ["N", 0.8306, 0.4965, 0.5885], ["N", 0.0069, 0.8376, 0.5892], ["N", 0.9915, 0.3201, 0.588], ["Ga", 0.1638, 0.6663, 0.5457], ["Ga", 0.3285, 0.0005, 0.5456], ["Ga", 0.167, 0.166, 0.5468], ["Ga", 0.3338, 0.4968, 0.5459], ["Ga", 0.5015, 0.8312, 0.5436], ["Ga", 0.4986, 0.3318, 0.5469], ["Ga", 0.668, 0.6664, 0.5471], ["Ga", 0.8328, 0.9994, 0.5464], ["Ga", 0.6702, 0.1706, 0.5442], ["Ga", 0.8328, 0.5001, 0.5466], ["Ga", 0.0003, 0.834, 0.5471], ["Ga", 0.9991, 0.3315, 0.5464], ["N", 0.0, 0.5, 0.5324], ["N", 0.1667, 0.8333, 0.5324], ["N", 0.0, 0.0, 0.5324], ["N", 0.1667, 0.3333, 0.5324], ["N", 0.3333, 0.6667, 0.5324], ["N", 0.3333, 0.1667, 0.5324], ["N", 0.5, 0.5, 0.5324], ["N", 0.6667, 0.8333, 0.5324], ["N", 0.5, 0.0, 0.5324], ["N", 0.6667, 0.3333, 0.5324], ["N", 0.8333, 0.6667, 0.5324], ["N", 0.8333, 0.1667, 0.5324], ["Ga", 0.0, 0.5, 0.4904], ["Ga", 0.1667, 0.8333, 0.4904], ["Ga", 0.0, 0.0, 0.4904], ["Ga", 0.1667, 0.3333, 0.4904], ["Ga", 0.3333, 0.6667, 0.4904], ["Ga", 0.3333, 0.1667, 0.4904], ["Ga", 0.5, 0.5, 0.4904], ["Ga", 0.6667, 0.8333, 0.4904], ["Ga", 0.5, 0.0, 0.4904], ["Ga", 0.6667, 0.3333, 0.4904], ["Ga", 0.8333, 0.6667, 0.4904], ["Ga", 0.8333, 0.1667, 0.4904], ["N", 0.1667, 0.6667, 0.4767], ["N", 0.3333, 1.0, 0.4767], ["N", 0.1667, 0.1667, 0.4767], ["N", 0.3333, 0.5, 0.4767], ["N", 0.5, 0.8333, 0.4767], ["N", 0.5, 0.3333, 0.4767], ["N", 0.6667, 0.6667, 0.4767], ["N", 0.8333, 1.0, 0.4767], ["N", 0.6667, 0.1667, 0.4767], ["N", 0.8333, 0.5, 0.4767], ["N", 0.0, 0.8333, 0.4767], ["N", 1.0, 0.3333, 0.4767], ["Ga", 0.1667, 0.6667, 0.4347], ["Ga", 0.3333, 1.0, 0.4347], ["Ga", 0.1667, 0.1667, 0.4347], ["Ga", 0.3333, 0.5, 0.4347], ["Ga", 0.5, 0.8333, 0.4347], ["Ga", 0.5, 0.3333, 0.4347], ["Ga", 0.6667, 0.6667, 0.4347], ["Ga", 0.8333, 1.0, 0.4347], ["Ga", 0.6667, 0.1667, 0.4347], ["Ga", 0.8333, 0.5, 0.4347], ["Ga", 0.0, 0.8333, 0.4347], ["Ga", 1.0, 0.3333, 0.4347], ["N", 0.0, 0.5, 0.421], ["N", 0.1667, 0.8333, 0.421], ["N", 0.0, 0.0, 0.421], ["N", 0.1667, 0.3333, 0.421], ["N", 0.3333, 0.6667, 0.421], ["N", 0.3333, 0.1667, 0.421], ["N", 0.5, 0.5, 0.421], ["N", 0.6667, 0.8333, 0.421], ["N", 0.5, 0.0, 0.421], ["N", 0.6667, 0.3333, 0.421], ["N", 0.8333, 0.6667, 0.421], ["N", 0.8333, 0.1667, 0.421], ["Ga", 0.0, 0.5, 0.379], ["Ga", 0.1667, 0.8333, 0.379], ["Ga", 0.0, 0.0, 0.379], ["Ga", 0.1667, 0.3333, 0.379], ["Ga", 0.3333, 0.6667, 0.379], ["Ga", 0.3333, 0.1667, 0.379], ["Ga", 0.5, 0.5, 0.379], ["Ga", 0.6667, 0.8333, 0.379], ["Ga", 0.5, 0.0, 0.379], ["Ga", 0.6667, 0.3333, 0.379], ["Ga", 0.8333, 0.6667, 0.379], ["Ga", 0.8333, 0.1667, 0.379], ["N", 0.1667, 0.6667, 0.3653], ["N", 0.3333, 1.0, 0.3653], ["N", 0.1667, 0.1667, 0.3653], ["N", 0.3333, 0.5, 0.3653], ["N", 0.5, 0.8333, 0.3653], ["N", 0.5, 0.3333, 0.3653], ["N", 0.6667, 0.6667, 0.3653], ["N", 0.8333, 1.0, 0.3653], ["N", 0.6667, 0.1667, 0.3653], ["N", 0.8333, 0.5, 0.3653], ["N", 0.0, 0.8333, 0.3653], ["N", 1.0, 0.3333, 0.3653], ["H", 0.3333, 1.0, 0.3434], ["H", 0.1667, 0.1667, 0.3434], ["H", 0.3333, 0.5, 0.3434], ["H", 0.5, 0.8333, 0.3434], ["H", 0.6667, 0.6667, 0.3434], ["H", 0.6667, 0.1667, 0.3434], ["H", 0.8333, 0.5, 0.3434], ["H", 0.0, 0.8333, 0.3434], ["H", 1.0, 0.3333, 0.3434], ["Ga", 0.0034, 0.4961, 0.0038], ["Ga", 0.1697, 0.8344, 0.0017], ["Ga", 0.9995, 0.9947, 0.9981], ["Ga", 0.1627, 0.3297, 0.9985], ["Ga", 0.3402, 0.6736, 0.9975], ["Ga", 0.3316, 0.1648, 0.0022], ["Ga", 0.5007, 0.5021, 0.007], ["Ga", 0.6721, 0.8307, 0.9968], ["Ga", 0.4991, 0.0018, 0.0007], ["Ga", 0.6734, 0.3373, 0.0011], ["Ga", 0.8391, 0.6657, 0.0014], ["Ga", 0.8211, 0.153, 0.999], ["N", 0.171, 0.667, 0.0134], ["N", 0.3343, 0.0, 0.0155], ["N", 0.1652, 0.1652, 0.0132], ["N", 0.3321, 0.5011, 0.0127], ["N", 0.5064, 0.8373, 0.0126], ["N", 0.5025, 0.3341, 0.013], ["N", 0.6715, 0.6645, 0.0139], ["N", 0.834, 0.9938, 0.0136], ["N", 0.6634, 0.1681, 0.0138], ["N", 0.8372, 0.5003, 0.0156], ["N", 0.0021, 0.8317, 0.014], ["N", 0.9936, 0.3236, 0.0136], ["Ga", 0.1681, 0.6674, 0.0558], ["Ga", 0.3339, 0.9996, 0.0567], ["Ga", 0.1652, 0.166, 0.0554], ["Ga", 0.3309, 0.5002, 0.0559], ["Ga", 0.5015, 0.8339, 0.0549], ["Ga", 0.5005, 0.3322, 0.0566], ["Ga", 0.6691, 0.669, 0.0564], ["Ga", 0.8335, 0.999, 0.0551], ["Ga", 0.6668, 0.1664, 0.0559], ["Ga", 0.8338, 0.5004, 0.0569], ["Ga", 0.0006, 0.8342, 0.0559], ["Ga", 0.9985, 0.3305, 0.0556], ["N", 0.0, 0.5, 0.0694], ["N", 0.1667, 0.8333, 0.0694], ["N", 0.0, 0.0, 0.0694], ["N", 0.1667, 0.3333, 0.0694], ["N", 0.3333, 0.6667, 0.0694], ["N", 0.3333, 0.1667, 0.0694], ["N", 0.5, 0.5, 0.0694], ["N", 0.6667, 0.8333, 0.0694], ["N", 0.5, 0.0, 0.0694], ["N", 0.6667, 0.3333, 0.0694], ["N", 0.8333, 0.6667, 0.0694], ["N", 0.8333, 0.1667, 0.0694], ["Ga", 0.0, 0.5, 0.1114], ["Ga", 0.1667, 0.8333, 0.1114], ["Ga", 0.0, 0.0, 0.1114], ["Ga", 0.1667, 0.3333, 0.1114], ["Ga", 0.3333, 0.6667, 0.1114], ["Ga", 0.3333, 0.1667, 0.1114], ["Ga", 0.5, 0.5, 0.1114], ["Ga", 0.6667, 0.8333, 0.1114], ["Ga", 0.5, 0.0, 0.1114], ["Ga", 0.6667, 0.3333, 0.1114], ["Ga", 0.8333, 0.6667, 0.1114], ["Ga", 0.8333, 0.1667, 0.1114], ["N", 0.1667, 0.6667, 0.1251], ["N", 0.3333, 1.0, 0.1251], ["N", 0.1667, 0.1667, 0.1251], ["N", 0.3333, 0.5, 0.1251], ["N", 0.5, 0.8333, 0.1251], ["N", 0.5, 0.3333, 0.1251], ["N", 0.6667, 0.6667, 0.1251], ["N", 0.8333, 1.0, 0.1251], ["N", 0.6667, 0.1667, 0.1251], ["N", 0.8333, 0.5, 0.1251], ["N", 0.0, 0.8333, 0.1251], ["N", 1.0, 0.3333, 0.1251], ["Ga", 0.1667, 0.6667, 0.1671], ["Ga", 0.3333, 1.0, 0.1671], ["Ga", 0.1667, 0.1667, 0.1671], ["Ga", 0.3333, 0.5, 0.1671], ["Ga", 0.5, 0.8333, 0.1671], ["Ga", 0.5, 0.3333, 0.1671], ["Ga", 0.6667, 0.6667, 0.1671], ["Ga", 0.8333, 1.0, 0.1671], ["Ga", 0.6667, 0.1667, 0.1671], ["Ga", 0.8333, 0.5, 0.1671], ["Ga", 0.0, 0.8333, 0.1671], ["Ga", 1.0, 0.3333, 0.1671], ["N", 0.0, 0.5, 0.1809], ["N", 0.1667, 0.8333, 0.1809], ["N", 0.0, 0.0, 0.1809], ["N", 0.1667, 0.3333, 0.1809], ["N", 0.3333, 0.6667, 0.1809], ["N", 0.3333, 0.1667, 0.1809], ["N", 0.5, 0.5, 0.1809], ["N", 0.6667, 0.8333, 0.1809], ["N", 0.5, 0.0, 0.1809], ["N", 0.6667, 0.3333, 0.1809], ["N", 0.8333, 0.6667, 0.1809], ["N", 0.8333, 0.1667, 0.1809], ["Ga", 0.0, 0.5, 0.2228], ["Ga", 0.1667, 0.8333, 0.2228], ["Ga", 0.0, 0.0, 0.2228], ["Ga", 0.1667, 0.3333, 0.2228], ["Ga", 0.3333, 0.6667, 0.2228], ["Ga", 0.3333, 0.1667, 0.2228], ["Ga", 0.5, 0.5, 0.2228], ["Ga", 0.6667, 0.8333, 0.2228], ["Ga", 0.5, 0.0, 0.2228], ["Ga", 0.6667, 0.3333, 0.2228], ["Ga", 0.8333, 0.6667, 0.2228], ["Ga", 0.8333, 0.1667, 0.2228], ["N", 0.1667, 0.6667, 0.2366], ["N", 0.3333, 1.0, 0.2366], ["N", 0.1667, 0.1667, 0.2366], ["N", 0.3333, 0.5, 0.2366], ["N", 0.5, 0.8333, 0.2366], ["N", 0.5, 0.3333, 0.2366], ["N", 0.6667, 0.6667, 0.2366], ["N", 0.8333, 1.0, 0.2366], ["N", 0.6667, 0.1667, 0.2366], ["N", 0.8333, 0.5, 0.2366], ["N", 0.0, 0.8333, 0.2366], ["N", 1.0, 0.3333, 0.2366], ["H", 0.3333, 1.0, 0.2584], ["H", 0.1667, 0.1667, 0.2584], ["H", 0.3333, 0.5, 0.2584], ["H", 0.5, 0.8333, 0.2584], ["H", 0.6667, 0.6667, 0.2584], ["H", 0.6667, 0.1667, 0.2584], ["H", 0.8333, 0.5, 0.2584], ["H", 0.0, 0.8333, 0.2584], ["H", 1.0, 0.3333, 0.2584], ["O", 0.5791, 0.8005, 0.6394], ["P", 0.158, 0.7958, 0.8164], ["O", 0.9947, 0.4615, 0.64], ["Nd", 0.5237, 0.496, 0.7608], ["O", 0.7103, 0.7819, 0.6833], ["Nd", 0.9435, 0.2601, 0.6679], ["O", 0.6548, 0.7799, 0.9596], ["O", 0.8659, 0.167, 0.7178], ["O", 0.8733, 0.5099, 0.9187], ["O", 0.0636, 0.0577, 0.9018], ["O", 0.8528, 0.7547, 0.747], ["O", 0.5721, 0.6933, 0.7397], ["P", 0.8633, 0.642, 0.7294], ["O", 0.7318, 0.1004, 0.8539], ["O", 0.1639, 0.3291, 0.6411], ["O", 0.1723, 0.6385, 0.8891], ["P", 0.2728, 0.2223, 0.8112], ["P", 0.4509, 0.2005, 0.7263], ["O", 0.2722, 0.9052, 0.8367], ["O", 0.1618, 0.4162, 0.6982], ["O", 0.3498, 0.6947, 0.9589], ["O", 0.4747, 0.9359, 0.8898], ["O", 0.9921, 0.9741, 0.9593], ["O", 0.2921, 0.1823, 0.8418], ["O", 0.2909, 0.4657, 0.7562], ["P", 0.553, 0.8415, 0.7919], ["O", 0.7821, 0.4542, 0.8407], ["O", 0.0133, 0.3363, 0.8361], ["Nd", 0.0924, 0.9338, 0.7546], ["O", 0.3417, 0.1488, 0.9627], ["O", 0.5264, 0.4929, 0.6425], ["O", 0.5363, 0.206, 0.6998], ["O", 0.0765, 0.0345, 0.7124], ["O", 0.596, 0.3076, 0.8963], ["Nd", 0.1952, 0.472, 0.8007], ["O", 0.205, 0.8303, 0.6434], ["O", 0.3019, 0.0095, 0.9179], ["O", 0.6402, 0.8318, 0.8578], ["P", 0.5797, 0.7816, 0.6724], ["O", 0.9478, 0.5918, 0.7464], ["Nd", 0.6491, 0.5095, 0.9083], ["P", 0.695, 0.3761, 0.8141], ["O", 0.8737, 0.4161, 0.6928], ["O", 0.7206, 0.3844, 0.9614], ["O", 0.1965, 0.8795, 0.9619], ["O", 0.5564, 0.2597, 0.752], ["P", 0.8644, 0.5045, 0.9509], ["O", 0.9981, 0.3274, 0.7709], ["Nd", 0.358, 0.6762, 0.7285], ["P", 0.4139, 0.5145, 0.8753], ["Nd", 0.4514, 0.0599, 0.7864], ["O", 0.9889, 0.4945, 0.9631], ["O", 0.6769, 0.4892, 0.7983], ["P", 0.7525, 0.9831, 0.8655], ["O", 0.4425, 0.6444, 0.6805], ["O", 0.4352, 0.6898, 0.795], ["O", 0.2328, 0.7585, 0.7105], ["Nd", 0.8216, 0.3391, 0.7388], ["O", 0.9555, 0.0386, 0.7655], ["O", 0.554, 0.5394, 0.8633], ["O", 0.7609, 0.0923, 0.9623], ["O", 0.9341, 0.7067, 0.7005], ["Nd", 0.9584, 0.1449, 0.9347], ["O", 0.0195, 0.7954, 0.8181], ["O", 0.9803, 0.0219, 0.6411], ["O", 0.5471, 0.9118, 0.7629], ["O", 0.5536, 0.2469, 0.8237], ["Nd", 0.7248, 0.5031, 0.6689], ["O", 0.4596, 0.0072, 0.9597], ["Nd", 0.7619, 0.9129, 0.7312], ["O", 0.27, 0.1202, 0.7884], ["O", 0.1478, 0.3353, 0.96], ["Nd", 0.0243, 0.8609, 0.9188], ["Nd", 0.5659, 0.8831, 0.9319], ["O", 0.8381, 0.705, 0.8845], ["Nd", 0.2145, 0.5235, 0.9264], ["O", 0.1279, 0.2125, 0.8113], ["Nd", 0.7817, 0.7216, 0.8393], ["Nd", 0.1036, 0.2515, 0.7363], ["Nd", 0.5217, 0.0794, 0.6587], ["Nd", 0.0761, 0.9345, 0.668], ["O", 0.3868, 0.2956, 0.722], ["O", 0.7593, 0.3078, 0.795], ["O", 0.5685, 0.9016, 0.6877], ["P", 0.3276, 0.0141, 0.9496], ["O", 0.3443, 0.0519, 0.7357], ["O", 0.526, 0.9289, 0.8146], ["O", 0.6988, 0.86, 0.7955], ["O", 0.7143, 0.5186, 0.7237], ["O", 0.2203, 0.8361, 0.7856], ["O", 0.3132, 0.5075, 0.8519], ["Nd", 0.8764, 0.1441, 0.8046], ["Nd", 0.3745, 0.7666, 0.8581], ["O", 0.8877, 0.0003, 0.8499], ["O", 0.7463, 0.1191, 0.6397], ["Nd", 0.0937, 0.6256, 0.6763], ["O", 0.1416, 0.6517, 0.8248], ["O", 0.4425, 0.6359, 0.8966], ["Nd", 0.3345, 0.3856, 0.6716], ["O", 0.8869, 0.6798, 0.6421], ["O", 0.3767, 0.373, 0.8034], ["O", 0.6416, 0.3005, 0.6409], ["O", 0.7719, 0.9934, 0.8986], ["Nd", 0.9713, 0.4655, 0.8684], ["O", 0.0353, 0.3297, 0.8996], ["Nd", 0.4624, 0.1254, 0.8717], ["O", 0.8704, 0.6438, 0.9611], ["O", 0.3245, 0.1398, 0.6457], ["O", 0.3452, 0.3821, 0.8939], ["Nd", 0.1137, 0.2195, 0.8665]]}, "structure_after_r2scan": {"lattice_angstrom": [[9.567, 5.524, 0.0], [-9.567, 5.524, 0.0], [0.0, 0.0, 46.62]], "sites_fractional": [["Ga", 0.9984, 0.4929, 0.6031], ["Ga", 0.1635, 0.8302, 0.6045], ["Ga", 0.9977, 0.9986, 0.603], ["Ga", 0.1604, 0.3245, 0.6048], ["Ga", 0.3277, 0.6607, 0.5955], ["Ga", 0.3334, 0.1642, 0.606], ["Ga", 0.5049, 0.4974, 0.6047], ["Ga", 0.6664, 0.8297, 0.6037], ["Ga", 0.4964, 0.996, 0.5914], ["Ga", 0.6661, 0.3338, 0.6026], ["Ga", 0.8404, 0.6657, 0.6035], ["Ga", 0.8225, 0.158, 0.6042], ["N", 0.1635, 0.6646, 0.5879], ["N", 0.3292, 0.9966, 0.5882], ["N", 0.1694, 0.1648, 0.5892], ["N", 0.333, 0.4953, 0.5899], ["N", 0.4985, 0.8278, 0.5873], ["N", 0.497, 0.3297, 0.589], ["N", 0.6689, 0.6657, 0.5897], ["N", 0.827, 0.9954, 0.5889], ["N", 0.6629, 0.1651, 0.587], ["N", 0.8342, 0.4956, 0.5881], ["N", 0.0019, 0.8335, 0.5883], ["N", 0.9945, 0.3227, 0.589], ["Ga", 0.1639, 0.6667, 0.546], ["Ga", 0.329, 0.0003, 0.5459], ["Ga", 0.1672, 0.1664, 0.5475], ["Ga", 0.3332, 0.4962, 0.5467], ["Ga", 0.5014, 0.8314, 0.5445], ["Ga", 0.499, 0.3322, 0.5474], ["Ga", 0.6677, 0.6662, 0.5475], ["Ga", 0.8332, 1.0, 0.5471], ["Ga", 0.6699, 0.1702, 0.5453], ["Ga", 0.8337, 0.4999, 0.5468], ["Ga", 0.9997, 0.8334, 0.547], ["Ga", 0.9996, 0.3316, 0.5474], ["N", 0.0, 0.5, 0.5324], ["N", 0.1667, 0.8333, 0.5324], ["N", 0.0, 0.0, 0.5324], ["N", 0.1667, 0.3333, 0.5324], ["N", 0.3333, 0.6667, 0.5324], ["N", 0.3333, 0.1667, 0.5324], ["N", 0.5, 0.5, 0.5324], ["N", 0.6667, 0.8333, 0.5324], ["N", 0.5, 0.0, 0.5324], ["N", 0.6667, 0.3333, 0.5324], ["N", 0.8333, 0.6667, 0.5324], ["N", 0.8333, 0.1667, 0.5324], ["Ga", 0.0, 0.5, 0.4904], ["Ga", 0.1667, 0.8333, 0.4904], ["Ga", 0.0, 0.0, 0.4904], ["Ga", 0.1667, 0.3333, 0.4904], ["Ga", 0.3333, 0.6667, 0.4904], ["Ga", 0.3333, 0.1667, 0.4904], ["Ga", 0.5, 0.5, 0.4904], ["Ga", 0.6667, 0.8333, 0.4904], ["Ga", 0.5, 0.0, 0.4904], ["Ga", 0.6667, 0.3333, 0.4904], ["Ga", 0.8333, 0.6667, 0.4904], ["Ga", 0.8333, 0.1667, 0.4904], ["N", 0.1667, 0.6667, 0.4767], ["N", 0.3333, 1.0, 0.4767], ["N", 0.1667, 0.1667, 0.4767], ["N", 0.3333, 0.5, 0.4767], ["N", 0.5, 0.8333, 0.4767], ["N", 0.5, 0.3333, 0.4767], ["N", 0.6667, 0.6667, 0.4767], ["N", 0.8333, 1.0, 0.4767], ["N", 0.6667, 0.1667, 0.4767], ["N", 0.8333, 0.5, 0.4767], ["N", 0.0, 0.8333, 0.4767], ["N", 1.0, 0.3333, 0.4767], ["Ga", 0.1667, 0.6667, 0.4347], ["Ga", 0.3333, 1.0, 0.4347], ["Ga", 0.1667, 0.1667, 0.4347], ["Ga", 0.3333, 0.5, 0.4347], ["Ga", 0.5, 0.8333, 0.4347], ["Ga", 0.5, 0.3333, 0.4347], ["Ga", 0.6667, 0.6667, 0.4347], ["Ga", 0.8333, 1.0, 0.4347], ["Ga", 0.6667, 0.1667, 0.4347], ["Ga", 0.8333, 0.5, 0.4347], ["Ga", 0.0, 0.8333, 0.4347], ["Ga", 1.0, 0.3333, 0.4347], ["N", 0.0, 0.5, 0.421], ["N", 0.1667, 0.8333, 0.421], ["N", 0.0, 0.0, 0.421], ["N", 0.1667, 0.3333, 0.421], ["N", 0.3333, 0.6667, 0.421], ["N", 0.3333, 0.1667, 0.421], ["N", 0.5, 0.5, 0.421], ["N", 0.6667, 0.8333, 0.421], ["N", 0.5, 0.0, 0.421], ["N", 0.6667, 0.3333, 0.421], ["N", 0.8333, 0.6667, 0.421], ["N", 0.8333, 0.1667, 0.421], ["Ga", 0.0, 0.5, 0.379], ["Ga", 0.1667, 0.8333, 0.379], ["Ga", 0.0, 0.0, 0.379], ["Ga", 0.1667, 0.3333, 0.379], ["Ga", 0.3333, 0.6667, 0.379], ["Ga", 0.3333, 0.1667, 0.379], ["Ga", 0.5, 0.5, 0.379], ["Ga", 0.6667, 0.8333, 0.379], ["Ga", 0.5, 0.0, 0.379], ["Ga", 0.6667, 0.3333, 0.379], ["Ga", 0.8333, 0.6667, 0.379], ["Ga", 0.8333, 0.1667, 0.379], ["N", 0.1667, 0.6667, 0.3653], ["N", 0.3333, 1.0, 0.3653], ["N", 0.1667, 0.1667, 0.3653], ["N", 0.3333, 0.5, 0.3653], ["N", 0.5, 0.8333, 0.3653], ["N", 0.5, 0.3333, 0.3653], ["N", 0.6667, 0.6667, 0.3653], ["N", 0.8333, 1.0, 0.3653], ["N", 0.6667, 0.1667, 0.3653], ["N", 0.8333, 0.5, 0.3653], ["N", 0.0, 0.8333, 0.3653], ["N", 1.0, 0.3333, 0.3653], ["H", 0.3333, 1.0, 0.3434], ["H", 0.1667, 0.1667, 0.3434], ["H", 0.3333, 0.5, 0.3434], ["H", 0.5, 0.8333, 0.3434], ["H", 0.6667, 0.6667, 0.3434], ["H", 0.6667, 0.1667, 0.3434], ["H", 0.8333, 0.5, 0.3434], ["H", 0.0, 0.8333, 0.3434], ["H", 1.0, 0.3333, 0.3434], ["Ga", 0.0039, 0.499, 0.0023], ["Ga", 0.1701, 0.8379, 0.0007], ["Ga", 0.9995, 0.0001, 0.9971], ["Ga", 0.1648, 0.3354, 0.9974], ["Ga", 0.3412, 0.6781, 0.9964], ["Ga", 0.3324, 0.1683, 0.0021], ["Ga", 0.5016, 0.5056, 0.0062], ["Ga", 0.6711, 0.8319, 0.9949], ["Ga", 0.4989, 0.004, 0.0001], ["Ga", 0.6742, 0.3401, 0.0003], ["Ga", 0.8394, 0.6685, 0.0006], ["Ga", 0.8214, 0.1549, 0.9979], ["N", 0.1707, 0.67, 0.0129], ["N", 0.3346, 0.0025, 0.0152], ["N", 0.1662, 0.1698, 0.0129], ["N", 0.3336, 0.5054, 0.0125], ["N", 0.5072, 0.8406, 0.0123], ["N", 0.5039, 0.3374, 0.013], ["N", 0.6726, 0.6679, 0.0136], ["N", 0.8329, 0.9955, 0.013], ["N", 0.6639, 0.1704, 0.0133], ["N", 0.8382, 0.5033, 0.0151], ["N", 0.0027, 0.8358, 0.0132], ["N", 0.9939, 0.3268, 0.013], ["Ga", 0.168, 0.6677, 0.0552], ["Ga", 0.3339, 0.9997, 0.0564], ["Ga", 0.1649, 0.1667, 0.0549], ["Ga", 0.3309, 0.5007, 0.0554], ["Ga", 0.5018, 0.8344, 0.0544], ["Ga", 0.5009, 0.3328, 0.0562], ["Ga", 0.6694, 0.6696, 0.056], ["Ga", 0.8331, 0.9989, 0.0545], ["Ga", 0.6668, 0.1666, 0.0554], ["Ga", 0.8341, 0.5008, 0.0564], ["Ga", 0.0007, 0.8347, 0.0553], ["Ga", 0.9983, 0.3309, 0.055], ["N", 0.0, 0.5, 0.0694], ["N", 0.1667, 0.8333, 0.0694], ["N", 0.0, 0.0, 0.0694], ["N", 0.1667, 0.3333, 0.0694], ["N", 0.3333, 0.6667, 0.0694], ["N", 0.3333, 0.1667, 0.0694], ["N", 0.5, 0.5, 0.0694], ["N", 0.6667, 0.8333, 0.0694], ["N", 0.5, 0.0, 0.0694], ["N", 0.6667, 0.3333, 0.0694], ["N", 0.8333, 0.6667, 0.0694], ["N", 0.8333, 0.1667, 0.0694], ["Ga", 0.0, 0.5, 0.1114], ["Ga", 0.1667, 0.8333, 0.1114], ["Ga", 0.0, 0.0, 0.1114], ["Ga", 0.1667, 0.3333, 0.1114], ["Ga", 0.3333, 0.6667, 0.1114], ["Ga", 0.3333, 0.1667, 0.1114], ["Ga", 0.5, 0.5, 0.1114], ["Ga", 0.6667, 0.8333, 0.1114], ["Ga", 0.5, 0.0, 0.1114], ["Ga", 0.6667, 0.3333, 0.1114], ["Ga", 0.8333, 0.6667, 0.1114], ["Ga", 0.8333, 0.1667, 0.1114], ["N", 0.1667, 0.6667, 0.1251], ["N", 0.3333, 1.0, 0.1251], ["N", 0.1667, 0.1667, 0.1251], ["N", 0.3333, 0.5, 0.1251], ["N", 0.5, 0.8333, 0.1251], ["N", 0.5, 0.3333, 0.1251], ["N", 0.6667, 0.6667, 0.1251], ["N", 0.8333, 1.0, 0.1251], ["N", 0.6667, 0.1667, 0.1251], ["N", 0.8333, 0.5, 0.1251], ["N", 0.0, 0.8333, 0.1251], ["N", 1.0, 0.3333, 0.1251], ["Ga", 0.1667, 0.6667, 0.1671], ["Ga", 0.3333, 1.0, 0.1671], ["Ga", 0.1667, 0.1667, 0.1671], ["Ga", 0.3333, 0.5, 0.1671], ["Ga", 0.5, 0.8333, 0.1671], ["Ga", 0.5, 0.3333, 0.1671], ["Ga", 0.6667, 0.6667, 0.1671], ["Ga", 0.8333, 1.0, 0.1671], ["Ga", 0.6667, 0.1667, 0.1671], ["Ga", 0.8333, 0.5, 0.1671], ["Ga", 0.0, 0.8333, 0.1671], ["Ga", 1.0, 0.3333, 0.1671], ["N", 0.0, 0.5, 0.1809], ["N", 0.1667, 0.8333, 0.1809], ["N", 0.0, 0.0, 0.1809], ["N", 0.1667, 0.3333, 0.1809], ["N", 0.3333, 0.6667, 0.1809], ["N", 0.3333, 0.1667, 0.1809], ["N", 0.5, 0.5, 0.1809], ["N", 0.6667, 0.8333, 0.1809], ["N", 0.5, 0.0, 0.1809], ["N", 0.6667, 0.3333, 0.1809], ["N", 0.8333, 0.6667, 0.1809], ["N", 0.8333, 0.1667, 0.1809], ["Ga", 0.0, 0.5, 0.2228], ["Ga", 0.1667, 0.8333, 0.2228], ["Ga", 0.0, 0.0, 0.2228], ["Ga", 0.1667, 0.3333, 0.2228], ["Ga", 0.3333, 0.6667, 0.2228], ["Ga", 0.3333, 0.1667, 0.2228], ["Ga", 0.5, 0.5, 0.2228], ["Ga", 0.6667, 0.8333, 0.2228], ["Ga", 0.5, 0.0, 0.2228], ["Ga", 0.6667, 0.3333, 0.2228], ["Ga", 0.8333, 0.6667, 0.2228], ["Ga", 0.8333, 0.1667, 0.2228], ["N", 0.1667, 0.6667, 0.2366], ["N", 0.3333, 1.0, 0.2366], ["N", 0.1667, 0.1667, 0.2366], ["N", 0.3333, 0.5, 0.2366], ["N", 0.5, 0.8333, 0.2366], ["N", 0.5, 0.3333, 0.2366], ["N", 0.6667, 0.6667, 0.2366], ["N", 0.8333, 1.0, 0.2366], ["N", 0.6667, 0.1667, 0.2366], ["N", 0.8333, 0.5, 0.2366], ["N", 0.0, 0.8333, 0.2366], ["N", 1.0, 0.3333, 0.2366], ["H", 0.3333, 1.0, 0.2584], ["H", 0.1667, 0.1667, 0.2584], ["H", 0.3333, 0.5, 0.2584], ["H", 0.5, 0.8333, 0.2584], ["H", 0.6667, 0.6667, 0.2584], ["H", 0.6667, 0.1667, 0.2584], ["H", 0.8333, 0.5, 0.2584], ["H", 0.0, 0.8333, 0.2584], ["H", 1.0, 0.3333, 0.2584], ["O", 0.6063, 0.822, 0.6413], ["P", 0.1667, 0.8416, 0.8214], ["O", 0.039, 0.4887, 0.6402], ["Nd", 0.5395, 0.5361, 0.7614], ["O", 0.7417, 0.8354, 0.6875], ["Nd", 0.9524, 0.295, 0.6707], ["O", 0.6481, 0.7768, 0.958], ["O", 0.8791, 0.2129, 0.7203], ["O", 0.867, 0.5158, 0.9177], ["O", 0.0717, 0.09, 0.9008], ["O", 0.8942, 0.8153, 0.7446], ["O", 0.5939, 0.7397, 0.7428], ["P", 0.8906, 0.6925, 0.7278], ["O", 0.7399, 0.1444, 0.8538], ["O", 0.1637, 0.3179, 0.644], ["O", 0.1793, 0.6606, 0.8901], ["P", 0.3023, 0.2802, 0.8123], ["P", 0.4721, 0.2459, 0.726], ["O", 0.2748, 0.9413, 0.844], ["O", 0.176, 0.4668, 0.6981], ["O", 0.3517, 0.7093, 0.9584], ["O", 0.4919, 0.9727, 0.8907], ["O", 0.9946, 0.9939, 0.9583], ["O", 0.3172, 0.235, 0.8427], ["O", 0.3098, 0.5113, 0.7562], ["P", 0.5527, 0.8833, 0.7931], ["O", 0.7995, 0.468, 0.839], ["O", 0.0361, 0.3764, 0.8377], ["Nd", 0.1187, 0.0027, 0.7556], ["O", 0.3464, 0.1578, 0.9629], ["O", 0.5176, 0.4936, 0.6437], ["O", 0.5448, 0.2425, 0.6982], ["O", 0.1172, 0.1085, 0.7124], ["O", 0.592, 0.3424, 0.896], ["Nd", 0.2228, 0.5193, 0.8019], ["O", 0.1843, 0.8331, 0.6431], ["O", 0.3033, 0.0228, 0.9175], ["O", 0.6526, 0.8759, 0.857], ["P", 0.6069, 0.8153, 0.6746], ["O", 0.9751, 0.638, 0.7436], ["Nd", 0.6608, 0.5464, 0.9101], ["P", 0.7076, 0.3963, 0.8129], ["O", 0.8758, 0.4429, 0.6918], ["O", 0.7202, 0.3874, 0.9609], ["O", 0.1966, 0.89, 0.9613], ["O", 0.583, 0.2983, 0.7503], ["P", 0.8617, 0.5095, 0.9499], ["O", 0.0196, 0.3843, 0.7723], ["Nd", 0.3776, 0.7129, 0.7257], ["P", 0.433, 0.5643, 0.8765], ["Nd", 0.4635, 0.1014, 0.7849], ["O", 0.9888, 0.5031, 0.9617], ["O", 0.6943, 0.5063, 0.7954], ["P", 0.7615, 0.0279, 0.8654], ["O", 0.4768, 0.6708, 0.6831], ["O", 0.4609, 0.7276, 0.7994], ["O", 0.2632, 0.8024, 0.7048], ["Nd", 0.8425, 0.3896, 0.7413], ["O", 0.9799, 0.0933, 0.7667], ["O", 0.5747, 0.5865, 0.8663], ["O", 0.7661, 0.0991, 0.9609], ["O", 0.9535, 0.7474, 0.6977], ["Nd", 0.9686, 0.1699, 0.933], ["O", 0.0212, 0.8233, 0.8269], ["O", 0.9902, 0.0064, 0.6411], ["O", 0.5191, 0.9303, 0.7635], ["O", 0.5625, 0.2729, 0.8229], ["Nd", 0.7186, 0.5114, 0.6715], ["O", 0.4612, 0.0135, 0.9589], ["Nd", 0.7784, 0.9525, 0.7347], ["O", 0.3032, 0.1859, 0.7881], ["O", 0.1536, 0.3526, 0.9592], ["Nd", 0.0396, 0.8948, 0.9188], ["Nd", 0.5758, 0.909, 0.9304], ["O", 0.8513, 0.7433, 0.8889], ["Nd", 0.2289, 0.5441, 0.9246], ["O", 0.1548, 0.2663, 0.8122], ["Nd", 0.8002, 0.7766, 0.8448], ["Nd", 0.1147, 0.3046, 0.7375], ["Nd", 0.5397, 0.1047, 0.6613], ["Nd", 0.1214, 0.983, 0.671], ["O", 0.4216, 0.3534, 0.7218], ["O", 0.7597, 0.3135, 0.7937], ["O", 0.5768, 0.9275, 0.6877], ["P", 0.3303, 0.0235, 0.9491], ["O", 0.3584, 0.1011, 0.736], ["O", 0.5135, 0.9627, 0.8157], ["O", 0.7113, 0.9365, 0.7932], ["O", 0.7377, 0.5707, 0.7247], ["O", 0.2203, 0.9042, 0.791], ["O", 0.3381, 0.5593, 0.8523], ["Nd", 0.9008, 0.1961, 0.8046], ["Nd", 0.3791, 0.8018, 0.8592], ["O", 0.8995, 0.0459, 0.8504], ["O", 0.7674, 0.1431, 0.6418], ["Nd", 0.0914, 0.6499, 0.6769], ["O", 0.1675, 0.7007, 0.8243], ["O", 0.4593, 0.6862, 0.8976], ["Nd", 0.338, 0.4195, 0.6748], ["O", 0.8687, 0.6549, 0.641], ["O", 0.4035, 0.4333, 0.8054], ["O", 0.6567, 0.3196, 0.6415], ["O", 0.7785, 0.0335, 0.8986], ["Nd", 0.9785, 0.4876, 0.8699], ["O", 0.0432, 0.354, 0.8999], ["Nd", 0.4856, 0.1599, 0.8696], ["O", 0.8646, 0.6476, 0.9602], ["O", 0.3414, 0.1343, 0.645], ["O", 0.3543, 0.4333, 0.8956], ["Nd", 0.1311, 0.2577, 0.8659]]}, "definitions": "The barrier for holes is the channel's valence edge less the insulator's, and that for electrons is the insulator's conduction edge less the channel's. By our own rule, the glass's valence edge passes over one filled level for every 20 anions, which in oxides usually puts it 0.2 to 0.7 eV under the highest, and with nitrogen can put it further. Its conduction edge passes over up to as many empty levels that are spread over fewer than ten atoms.", "run_times": ["r²SCAN and HSE06 on the channel's crystal in our DFT code (4 atoms): 11 s on 16 vCPUs (Intel Xeon).", "melt, quench and vibrations of the glass with PET-MAD, 6 runs (101 atoms): 1,680 to 4,231 s each on 4 vCPUs (AMD EPYC).", "r²SCAN relaxation of the glass in our DFT code, 6 runs (101 atoms): 338 to 724 s each on 16 vCPUs (Intel Xeon).", "levels of the glass in our DFT code, once with HSE06 and twice with dielectric-dependent PBE0, 6 runs (101 atoms): 313 to 523 s each on 16 vCPUs (Intel Xeon).", "melt and quench of the insulator on the channel with PET-MAD, 10 runs (278 atoms): 534 to 1,595 s each on 16 vCPUs (AMD EPYC, Intel Xeon).", "r²SCAN relaxation of the stack in our DFT code, 10 runs (368 atoms): 575 to 1,674 s each on 16 vCPUs (Intel Xeon)."]}